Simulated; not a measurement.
{"formula": "Ti2TaNbC4", "space_group": "P2/m", "property": "Bader charges", "method": {"name": "r²SCAN, with Bader's analysis of the density", "program": "our DFT code", "known_error": "In our tests on over 100 crystals, our DFT code's and VASP's mean charges of an element differed by 0.01 e in the median, and by about 0.3 e at most, in perchlorates, where our DFT code's match a calculation with all the electrons."}, "notes": ["A Bader charge is not an oxidation state: in a salt it's usually smaller, and in an alloy it also counts how the atoms share the space.", "Our own script averages the atoms' charges, and gives any maximum of the density on a bond between two like atoms of a non-metal or metalloid to those atoms.", "Electrons between the atoms, as in an electride, count as an atom's unless the density has a maximum there.", "The values leave out spin–orbit coupling."], "values": {"mean_charges_e": {"Ti": 1.78, "Ta": 2.04, "Nb": 1.88, "C": -1.87}, "mean_basin_volumes_Å3": {"Ti": 7.9, "Ta": 10.6, "Nb": 10.6, "C": 12.1}}, "structure": {"cell": {"a": 5.384, "b": 3.118, "c": 5.399, "beta": 109.53}, "sites": [["Ti", "1a", 0, 0, 0], ["Ti", "1f", 0, 0.5, 0.5], ["Ta", "1e", 0.5, 0.5, 0], ["Nb", "1g", 0.5, 0, 0.5], ["C", "2m", 0.2461, 0, 0.75], ["C", "2n", 0.2452, 0.5, 0.247]], "relaxed_in": "r²SCAN", "starting_structure": "a calculated one from the Alexandria database"}, "ground_state": {"method": "r²SCAN", "program": "our DFT code", "energy_above_hull_meV_per_atom": 9, "magnetic_order": "none"}, "run_times": {"this_property": ["Our DFT code, r²SCAN single point with Bader charges (8 atoms, 1,008 k-points): 9 s on 16 vCPUs (AMD EPYC)."]}}